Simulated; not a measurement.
{"material": "amorphous Ti₀.₆Si₀.₄O₁.₄₅N₀.₃₆ on GaN", "family": "amorphous insulators on GaN and silicon carbide", "design": {"channel": "GaN", "host": "Ti", "guest": "Si", "share": 0.4, "nitrogen": 0.2}, "what": "one cell of amorphous Ti₀.₆Si₀.₄O₁.₄₅N₀.₃₆", "formula": "Ti24N14O59Si16", "method": "Quenched from the melt with the learned potential PET-MAD, which also gave the vibrations, and relaxed with its cell in r²SCAN (our DFT code). The gap with vibrations is from one snapshot, so its difference from the gap at rest is noisy. A gap is at Γ. It passes over one filled level for every 20 anions, and up to as many empty ones that are spread over fewer than ten atoms. The optical permittivity is from r²SCAN in VASP.", "check_against_measurements": {"summary": "Barriers for holes were compared with 18 photoemission values from three groups, mostly of simple oxides on GaN. A change of insulator within one group's values was 0.63 eV off, against 1.03 eV for predicting no change, but among the metal oxides alone it was hardly better than predicting no change. Barriers for electrons failed the same check (1.6 eV off, no better than no change), and oxynitrides, the interface's own dipole and the other properties are unchecked.", "properties": {"barrier for holes": {"bar": "missed, with an error in a change of 0.63 eV, where 0.5 was allowed and predicting no change gives 1.03", "least_change_taken_as_resolved": "0.65 eV"}}, "failed": {"barrier for electrons": "an error in a change of 1.63 eV, against a bar of 0.50 and 1.60 for predicting no change"}}, "known_limit": "Against 12 measured cases on GaN and SiC, ten of this method's conduction edges were within about 0.8 eV, as often high as low. MgO's was about 3 eV too low, and that of an oxide of Al and Ti 1.5 eV too high. So a change in the barrier for electrons between insulators was no better than predicting none.", "caveats": ["By our own rule, a cell is partly crystallised if its cations' strongest Bragg peak is over half a perfect crystal's. Glassy ones have 0.15 to 0.4 of it, and some lie between.", "The hybrid's gaps of these glasses can miss those of real films by about 2 eV either way. Silica's is 9.9 eV against a measured 8.9 (Afanas'ev and Stesmans, 2000), and MgO's barriers on GaN are 2.3 eV for holes and 0.1 for electrons, against a measured 1.2 and 2.8 (Supardan and colleagues, 2019)."], "quench_ps": 13.8, "partly_crystallised": false, "density_g_cm3": 2.526, "optical_permittivity_zz": 3.54, "gap_ev": {"r2scan": 2.772, "hse06": 3.83, "dielectric_dependent_pbe0": 4.889, "dielectric_dependent_pbe0_with_vibrations": 4.829}, "cations": {"Si": {"anions_around": 4.0, "median_bond_angstrom": 1.641}, "Ti": {"anions_around": 4.583, "median_bond_angstrom": 1.867}}, "largest_force_left_ev_angstrom": 0.042, "structure_from_learned_potential": {"lattice_angstrom": [[12.168, 0.0, 0.0], [0.0, 12.168, 0.0], [0.0, 0.0, 12.168]], "sites_fractional": [["O", 0.4008, 0.1846, 0.3349], ["O", 0.8323, 0.2522, 0.2781], ["O", 0.7241, 0.6877, 0.0342], ["Ti", 0.4727, 0.8971, 0.3633], ["Si", 0.9149, 0.1275, 0.5391], ["O", 0.1139, 0.119, 0.234], ["N", 0.6928, 0.5797, 0.8551], ["Ti", 0.0482, 0.7398, 0.8482], ["Si", 0.7406, 0.3367, 0.3223], ["N", 0.5173, 0.3194, 0.1723], ["Si", 0.612, 0.1612, 0.723], ["O", 0.9826, 0.8018, 0.5657], ["O", 0.2564, 0.2829, 0.5266], ["Si", 0.1587, 0.2346, 0.1822], ["Si", 0.1235, 0.5508, 0.6586], ["Si", 0.824, 0.1254, 0.2313], ["Ti", 0.4196, 0.9891, 0.0715], ["O", 0.2757, 0.2308, 0.1191], ["Ti", 0.2397, 0.3729, 0.644], ["O", 0.799, 0.1851, 0.5017], ["N", 0.6944, 0.1054, 0.1779], ["O", 0.7349, 0.2105, 0.7262], ["Ti", 0.5047, 0.9852, 0.6041], ["Ti", 0.8788, 0.1501, 0.7813], ["O", 0.142, 0.7483, 0.1621], ["N", 0.5507, 0.9063, 0.0977], ["O", 0.5604, 0.7717, 0.3872], ["Si", 0.626, 0.387, 0.1196], ["O", 0.0369, 0.7244, 0.3666], ["O", 0.907, 0.7158, 0.8971], ["O", 0.0483, 0.9063, 0.2342], ["N", 0.5484, 0.0074, 0.2939], ["O", 0.7385, 0.8828, 0.2004], ["O", 0.3302, 0.3214, 0.7518], ["O", 0.7719, 0.5314, 0.6274], ["Ti", 0.7579, 0.1751, 0.0209], ["Ti", 0.5461, 0.8352, 0.9583], ["N", 0.5698, 0.139, 0.5877], ["O", 0.1833, 0.3066, 0.2933], ["O", 0.4815, 0.5738, 0.2644], ["N", 0.1035, 0.6377, 0.7621], ["O", 0.6944, 0.0654, 0.9439], ["Si", 0.7112, 0.9815, 0.8398], ["O", 0.0997, 0.4189, 0.6811], ["O", 0.3319, 0.8541, 0.3226], ["O", 0.0101, 0.1408, 0.4479], ["N", 0.6329, 0.5859, 0.4662], ["O", 0.4652, 0.1242, 0.1122], ["Ti", 0.3018, 0.2861, 0.3846], ["Ti", 0.5228, 0.1705, 0.2468], ["O", 0.0708, 0.2647, 0.0852], ["O", 0.9508, 0.1847, 0.654], ["Ti", 0.554, 0.7068, 0.553], ["O", 0.0333, 0.1122, 0.8494], ["O", 0.7264, 0.6539, 0.2563], ["O", 0.8061, 0.7799, 0.7045], ["O", 0.6381, 0.3861, 0.5839], ["Si", 0.3596, 0.0123, 0.8319], ["Si", 0.7099, 0.4825, 0.5162], ["O", 0.635, 0.263, 0.3701], ["Si", 0.0388, 0.7714, 0.2428], ["N", 0.2601, 0.5246, 0.6084], ["O", 0.8903, 0.9971, 0.5608], ["Ti", 0.6586, 0.514, 0.7235], ["N", 0.8347, 0.0007, 0.7789], ["O", 0.3643, 0.1402, 0.8712], ["O", 0.195, 0.7583, 0.5072], ["O", 0.2812, 0.5847, 0.3494], ["O", 0.8877, 0.1276, 0.111], ["O", 0.0674, 0.5976, 0.5412], ["O", 0.4102, 0.6893, 0.5257], ["Ti", 0.282, 0.623, 0.4937], ["Ti", 0.0404, 0.0432, 0.3358], ["Ti", 0.6639, 0.2385, 0.5236], ["Ti", 0.1466, 0.8889, 0.0983], ["N", 0.6789, 0.8518, 0.878], ["O", 0.8869, 0.0399, 0.3076], ["Si", 0.3678, 0.5068, 0.2807], ["Ti", 0.3848, 0.3311, 0.0958], ["O", 0.533, 0.2445, 0.7913], ["Si", 0.6302, 0.6057, 0.9797], ["O", 0.1246, 0.8294, 0.9541], ["Si", 0.4087, 0.2618, 0.8403], ["O", 0.2301, 0.9841, 0.8274], ["O", 0.2812, 0.9412, 0.1127], ["O", 0.6104, 0.0304, 0.7598], ["Si", 0.0597, 0.7243, 0.4976], ["Ti", 0.265, 0.892, 0.4473], ["O", 0.5662, 0.6153, 0.6764], ["Ti", 0.9968, 0.1619, 0.0025], ["O", 0.0711, 0.0157, 0.0246], ["N", 0.4047, 0.956, 0.4893], ["O", 0.523, 0.6846, 0.9655], ["O", 0.5764, 0.8493, 0.5992], ["O", 0.601, 0.5005, 0.0536], ["O", 0.3841, 0.4079, 0.3711], ["O", 0.7804, 0.4145, 0.4248], ["Ti", 0.7721, 0.7268, 0.8396], ["O", 0.3303, 0.4572, 0.1626], ["O", 0.0245, 0.8779, 0.7706], ["O", 0.1499, 0.9742, 0.4225], ["Ti", 0.5992, 0.6374, 0.3294], ["Ti", 0.7842, 0.7462, 0.1613], ["Si", 0.6388, 0.9733, 0.1893], ["O", 0.4011, 0.9954, 0.7075], ["O", 0.6916, 0.3075, 0.0361], ["O", 0.7039, 0.4194, 0.2253], ["Ti", 0.0935, 0.9757, 0.8736], ["O", 0.929, 0.73, 0.1803], ["N", 0.43, 0.9352, 0.9237], ["N", 0.8739, 0.2171, 0.9262], ["O", 0.415, 0.3375, 0.9488], ["Ti", 0.903, 0.8914, 0.6667]]}, "structure_after_r2scan": {"lattice_angstrom": [[12.323, 0.038, -0.193], [0.038, 11.762, -0.337], [-0.193, -0.337, 12.432]], "sites_fractional": [["O", 0.3975, 0.1833, 0.3237], ["O", 0.8307, 0.2467, 0.2849], ["O", 0.7255, 0.6811, 0.0437], ["Ti", 0.4738, 0.9005, 0.3621], ["Si", 0.9035, 0.1233, 0.5455], ["O", 0.1078, 0.1381, 0.2442], ["N", 0.6951, 0.5617, 0.8561], ["Ti", 0.0383, 0.7378, 0.841], ["Si", 0.7341, 0.3306, 0.3222], ["N", 0.5081, 0.3202, 0.167], ["Si", 0.6139, 0.1755, 0.7289], ["O", 0.9931, 0.8057, 0.5662], ["O", 0.2752, 0.2827, 0.5169], ["Si", 0.1544, 0.2498, 0.187], ["Si", 0.1312, 0.5529, 0.6457], ["Si", 0.8259, 0.1164, 0.2302], ["Ti", 0.4228, 0.9736, 0.0725], ["O", 0.2665, 0.2375, 0.1214], ["Ti", 0.2495, 0.3725, 0.6356], ["O", 0.7882, 0.1856, 0.5102], ["N", 0.697, 0.0961, 0.1759], ["O", 0.7352, 0.2218, 0.7468], ["Ti", 0.5033, 0.987, 0.6149], ["Ti", 0.874, 0.1516, 0.7893], ["O", 0.1372, 0.7407, 0.1561], ["N", 0.561, 0.8961, 0.081], ["O", 0.5663, 0.781, 0.3977], ["Si", 0.6188, 0.3824, 0.1191], ["O", 0.0526, 0.7387, 0.3649], ["O", 0.8961, 0.7109, 0.8795], ["O", 0.0617, 0.9136, 0.2335], ["N", 0.5366, 0.0021, 0.2725], ["O", 0.7289, 0.871, 0.2155], ["O", 0.329, 0.3237, 0.7504], ["O", 0.7659, 0.5164, 0.64], ["Ti", 0.7558, 0.1646, 0.0264], ["Ti", 0.5495, 0.8277, 0.9425], ["N", 0.5694, 0.1431, 0.5966], ["O", 0.1881, 0.33, 0.2946], ["O", 0.4866, 0.584, 0.2724], ["N", 0.0965, 0.6392, 0.7488], ["O", 0.6963, 0.0482, 0.9472], ["Si", 0.7061, 0.9763, 0.832], ["O", 0.1072, 0.4165, 0.6549], ["O", 0.3337, 0.8548, 0.3299], ["O", 0.9971, 0.1374, 0.459], ["N", 0.6353, 0.5898, 0.4764], ["O", 0.4512, 0.1195, 0.1043], ["Ti", 0.3083, 0.2951, 0.3774], ["Ti", 0.5139, 0.1685, 0.2382], ["O", 0.0621, 0.2779, 0.0952], ["O", 0.9416, 0.1782, 0.6631], ["Ti", 0.5566, 0.7069, 0.5663], ["O", 0.0263, 0.1127, 0.8595], ["O", 0.7326, 0.6426, 0.2685], ["O", 0.8054, 0.7709, 0.6824], ["O", 0.627, 0.38, 0.5743], ["Si", 0.3617, 0.0078, 0.8306], ["Si", 0.7054, 0.4789, 0.523], ["O", 0.629, 0.2531, 0.3595], ["Si", 0.0444, 0.7758, 0.2417], ["N", 0.2703, 0.5292, 0.611], ["O", 0.8743, 0.9894, 0.5577], ["Ti", 0.6508, 0.4955, 0.7279], ["N", 0.8255, 0.9998, 0.7734], ["O", 0.3842, 0.1416, 0.8589], ["O", 0.2052, 0.7789, 0.5127], ["O", 0.2884, 0.5948, 0.3582], ["O", 0.8882, 0.1213, 0.1141], ["O", 0.0948, 0.605, 0.5257], ["O", 0.4138, 0.6977, 0.5349], ["Ti", 0.2848, 0.6315, 0.5018], ["Ti", 0.0431, 0.0527, 0.3381], ["Ti", 0.6499, 0.2312, 0.5116], ["Ti", 0.1498, 0.8818, 0.0946], ["N", 0.6754, 0.8384, 0.8544], ["O", 0.8926, 0.0312, 0.3019], ["Si", 0.3735, 0.5171, 0.2858], ["Ti", 0.3753, 0.3378, 0.0937], ["O", 0.5353, 0.2717, 0.7893], ["Si", 0.6367, 0.5976, 0.9791], ["O", 0.1221, 0.8229, 0.9489], ["Si", 0.4116, 0.2719, 0.8384], ["O", 0.2309, 0.9939, 0.8351], ["O", 0.286, 0.9242, 0.1115], ["O", 0.6032, 0.0424, 0.7664], ["Si", 0.0748, 0.7374, 0.4934], ["Ti", 0.2738, 0.9095, 0.4515], ["O", 0.5712, 0.6137, 0.682], ["Ti", 0.992, 0.164, 0.0121], ["O", 0.0779, 0.0169, 0.0288], ["N", 0.4169, 0.9712, 0.487], ["O", 0.5298, 0.6744, 0.9523], ["O", 0.5836, 0.8558, 0.6103], ["O", 0.6023, 0.4976, 0.0546], ["O", 0.3965, 0.4149, 0.3689], ["O", 0.7714, 0.4107, 0.4284], ["Ti", 0.7684, 0.714, 0.8101], ["O", 0.3296, 0.4699, 0.1676], ["O", 0.0174, 0.8803, 0.7748], ["O", 0.1631, 0.9965, 0.421], ["Ti", 0.6078, 0.6423, 0.3405], ["Ti", 0.7838, 0.7339, 0.1737], ["Si", 0.6374, 0.9646, 0.1832], ["O", 0.3942, 0.9751, 0.7073], ["O", 0.6774, 0.2939, 0.0357], ["O", 0.6975, 0.4106, 0.2266], ["Ti", 0.0967, 0.9779, 0.8793], ["O", 0.9292, 0.734, 0.1892], ["N", 0.4272, 0.9269, 0.9213], ["N", 0.8681, 0.2141, 0.9393], ["O", 0.4061, 0.3472, 0.9504], ["Ti", 0.8987, 0.8883, 0.6622]]}, "run_times": ["r²SCAN and HSE06 on the channel's crystal in our DFT code (4 atoms): 11 s on 16 vCPUs (Intel Xeon).", "melt, quench and vibrations of the glass with PET-MAD, 6 runs (113 atoms): 1,363 to 2,914 s each on 4 vCPUs (AMD EPYC, Intel Xeon).", "r²SCAN relaxation of the glass in our DFT code, 6 runs (113 atoms): 298 to 844 s each on 16 vCPUs (Intel Xeon).", "levels of the glass in our DFT code, once with HSE06 and twice with dielectric-dependent PBE0, 6 runs (113 atoms): 553 to 2,884 s each on 16 vCPUs (AMD EPYC, Intel Xeon).", "melt and quench of the insulator on the channel with PET-MAD, 10 runs (289 atoms): 1,116 to 4,372 s each on 16 vCPUs (AMD EPYC).", "r²SCAN relaxation of the stack in our DFT code, 10 runs (379 atoms): 285 to 872 s each on 16 vCPUs (AMD EPYC, Intel Xeon)."]}